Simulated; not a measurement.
{"formula": "Li3CeY2Se6", "space_group": "C2/m", "property": "magnetic ordering temperature, exchange couplings and magnons", "method": {"name": "r²SCAN fit to collinear orders' energies, with a classical Monte Carlo", "program": "The DFT code and UppASD 6.0.2", "known_error": "Our tests had too few crystals with such spins to give its error."}, "notes": ["These values belong to the calculated collinear order, which may well not be the real one, and another order would have others.", "The couplings are from the energies of collinear orders, with the relaxed crystal held. 10 runs were made, in cells of up to 24 atoms. The k-meshes have 32 to 40 points.", "The Curie–Weiss temperature is much rougher than an ordering temperature, and can have the wrong sign where couplings compete.", "With the same couplings, quantum spins S would have mean-field and Curie–Weiss temperatures (S + 1)/S times as large as these classical ones.", "The remaining notes are on the crystal's structure and ground state.", "r²SCAN leaves the 4f electron of trivalent Ce at the Fermi level, which can make an insulator a metal. A partly filled 4f shell has several states in r²SCAN, and a calculation can end in one that is up to 0.1 eV per atom above the lowest.", "Beside the open 4f shell of trivalent Ce, Eu or Yb, the gap in r²SCAN usually opens at the 4f levels, and was 4 to 8 times too narrow in our tests on five oxides.", "r²SCAN can choose the wrong magnetic order, or give one to a crystal that really has none."], "caution": "Some of these results are doubtful; see the notes after them.", "structure": {"cell": {"a": 7.147, "b": 12.383, "c": 6.921, "beta": 110.09}, "sites": [["Li", "2a", 0, 0, 0], ["Li", "4g", 0, 0.3302, 0], ["Ce", "2d", 0, 0.5, 0.5], ["Y", "4h", 0, 0.1665, 0.5], ["Se", "4i", 0.2417, 0, 0.7549], ["Se", "8j", 0.2444, 0.1715, 0.2471]], "relaxed_in": "r²SCAN", "starting_structure": "a calculated one from the Alexandria database"}, "values": {"curie_temperature_K": null}, "ground_state": {"method": "r²SCAN", "program": "dft", "energy_above_hull_meV_per_atom": 2, "magnetic_order": "ferromagnetic", "kind_of_order_is_decided_in_this_method": false}, "notes_on_the_results": {"notes": ["Those differ slightly, which adds to the error of any difference between the runs, and can by itself fail a check.", "Because of the f moments of Ce, none of the figures below is given as a value.", "They are fitted to E = −Σ J e·e over pairs of unit vectors, so a positive J favours parallel spins. There are 5 couplings, out to 9.1 Å, which take in those of longer bonds. They have as many terms as there are energies, so nothing tests the fit. The spins are Ce 1.0 μB, by the orders' net moments. Spin–orbit coupling is left out, and the functional describes the f moments of Ce badly, so what follows may be far from the truth.", "The chief couplings in meV, each with the first atom's number of such neighbours: Ce–Ce +0.02 (2 at 6.92 Å), +0.06 (6 at 7.15 Å), −0.02 (2 at 8.06 Å), 0.00 (4 at 9.06 Å).", "All of one atom's couplings add up to: Ce +0.36 meV.", "Cooled in UppASD, the model ends in another collinear order, 0.01 meV per spin below this order. That gain is 4.2% of the cooled state's energy. In that state the Ce–Ce pairs at 6.92 Å that are parallel in this order have a mean cosine of −1.00, and the Ce–Ce pairs at 8.06 Å that are parallel in this order have a mean cosine of −1.00.", "In a classical Monte Carlo (UppASD) the cooled state orders at 0.86 K, against 1.5 K in mean field. That state isn't the collinear order that was calculated. In one direction the order has next to no stiffness, so the Monte Carlo's figure depends much on the shape of the sample that was simulated, and isn't given as a value. The Curie–Weiss temperature is +1.4 K for these classical spins.", "The remaining notes are on the crystal's structure and ground state.", "The magnetic order is undecided, since the lowest states are too close to rank with confidence."]}, "run_times": {"this_property": ["r²SCAN single point, 6 runs (24 atoms, spin-polarised): from 33 s (40 k-points) to 88 s (36 k-points) on 16 vCPUs, summing to 6.4 min.", "r²SCAN single point, 4 runs (24 atoms, 32 k-points, spin-polarised): 16 to 54 s each on 16 vCPUs, summing to 2.3 min.", "UppASD, classical Heisenberg Monte Carlo temperature scan with the model's ground state (1 spin and 7 couplings per cell, supercells of some thousands of spins): 48 s on 16 vCPUs (AMD EPYC).", "Together these used 2.5 vCPU-hours."]}}